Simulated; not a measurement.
{"formula": "In2O(AsO4)", "space_group": "P-1", "property": "relaxed structure and formation energy", "method": {"name": "r²SCAN", "program": "dft", "known_error": "On oxides and halides in our tests, it missed measured formation enthalpies by 0.07 eV per atom and volumes by 1% on average. Its competing phases and elements may have used any of our builds. Put on one zero, their energies agreed within 0.13 meV per atom in nine of ten, but about one magnetic run in fifty ended in another state."}, "notes": ["A learned potential took the relaxation's first steps, and DFT finished it. No distortion of lower symmetry was looked for, except any that an order of spins or orbitals brings, so the crystal may be unstable against one.", "The hull is built from a list of measured and predicted phases of these elements, in the same method. Most of those were relaxed by a learned potential and then loosely by DFT, which in a few left the potential's cell as it was.", "A label such as In1 counts that element's sites, in the structure's order.", "Our list of phases has no other structure of this formula, so none was compared.", "The gap of an oxide of Zn, Cd, In or tetravalent Sn in r²SCAN is often half the real one."], "values": {"formation_energy_eV_per_atom": -1.603, "energy_above_hull_meV_per_atom": 62, "cohesive_energy_eV_per_atom": 4.34, "band_gap_eV": 2.28, "gap_is_direct": false, "least_direct_gap_eV": 2.56, "density_g_per_cm3": 6.01, "volume_Å3_per_atom": 13.28, "magnetic_order": "none", "dimensions_of_bonding": 3, "is_polar": false, "nearest_neighbours_Å": {"As–O": 1.68, "In–O": 2.13}, "neighbours": {"In1": "5 O at 2.19 to 2.43 Å and 1 In at 2.97 Å", "In2": "6 O at 2.13 to 2.21 Å [InO₆ octahedron, angles 79 to 101°]", "As": "4 O (1 at 1.68, 1 at 1.69 and 2 at 1.70 Å) [AsO₄ tetrahedron, angles 106 to 114°]", "O1, O2 and O5": "1 As at 1.69 to 1.70 Å and 2 In at 2.14 to 2.43 Å", "O3": "4 In at 2.13 to 2.31 Å", "O4": "1 As at 1.68 Å and 1 In at 2.13 Å (As–O–In 126°)"}, "lowest_mixture_of_other_formulas": [{"formula": "In2O3", "space_group": "Ia-3", "share_of_atoms": 0.469, "formation_energy_eV_per_atom": -1.851, "structure_is_from": "the Materials Project"}, {"formula": "InAsO4", "space_group": "Pbcn", "share_of_atoms": 0.375, "formation_energy_eV_per_atom": -1.599, "structure_is_from": "our own calculations"}, {"formula": "As2O3", "space_group": "P2_1/c", "share_of_atoms": 0.156, "formation_energy_eV_per_atom": -1.265, "structure_is_from": "the Materials Project"}], "energy_above_that_mixture_meV_per_atom": 62}, "structure": {"cell": {"a": 5.326, "b": 6.494, "c": 6.962, "alpha": 107.34, "beta": 109.08, "gamma": 95.24}, "sites": [["In", "2i", 0.0642, 0.2852, 0.0115], ["In", "2i", 0.3373, 0.8735, 0.7398], ["As", "2i", 0.3359, 0.3201, 0.6011], ["O", "2i", 0.0846, 0.3081, 0.3714], ["O", "2i", 0.1981, 0.1679, 0.7168], ["O", "2i", 0.2557, 0.9842, 0.038], ["O", "2i", 0.3954, 0.7726, 0.4395], ["O", "2i", 0.4597, 0.5787, 0.7874]], "relaxed_in": "r²SCAN", "before_relaxation": {"source": "a guess, made by putting other elements into another crystal's structure, and relaxing or resizing it with learned potentials", "space_group": "P-1", "cell": {"a": 5.334, "b": 6.475, "c": 6.975, "alpha": 107.72, "beta": 108.94, "gamma": 95.47}, "sites": [["In", "2i", 0.0654, 0.2863, 0.0114], ["In", "2i", 0.3379, 0.8726, 0.74], ["As", "2i", 0.3355, 0.3186, 0.6006], ["O", "2i", 0.0854, 0.308, 0.3719], ["O", "2i", 0.197, 0.1651, 0.7152], ["O", "2i", 0.2543, 0.9863, 0.0374], ["O", "2i", 0.3949, 0.7726, 0.4399], ["O", "2i", 0.4576, 0.5789, 0.7887]]}}, "notes_on_the_results": {"notes": ["Through its 5 O, In1 shares edges with 4 In, and corners with 1 In (In–O–In 136°) and 3 As. Through its 6 O, In2 shares edges with 4 In, and corners with 1 In (In–O–In 136°) and 4 As. Through its 4 O, As shares corners with 7 In.", "The formation energy is relative to tetragonal In, black As (not its usual form) and O₂ molecules.", "The relaxed crystal is itself among the listed phases, one built by analogy with a form of In₂PO₅.", "No moments survive from a start with parallel spins.", "The band gap is indirect, from the zone-boundary point k = (0.5, −0.5, 0) to the zone-boundary point k = (0, 0.5, 0). The least direct gap lies at a point near k = (0.12, −0.47, 0.19). Here k is in the reciprocal axes of the conventional cell."]}, "run_times": {"relaxation_and_ground_state": ["The learned potential PET-MAD, first guess at the structure, which DFT may not use (16 atoms): 20 s on 4 vCPUs (AMD EPYC).", "r²SCAN single point, 2 runs (16 atoms): 6 s (48 k-points, spin-polarised) and 11 s (200 k-points) on 16 vCPUs (AMD EPYC).", "r²SCAN relaxation (16 atoms, 48 k-points, 8 steps): 10 s on 16 vCPUs (AMD EPYC).", "r²SCAN single point with band energies, 2 runs (16 atoms, 48 k-points): 9 s (bands at 84 k-points) and 12 s (bands at 185 k-points) on 16 vCPUs (AMD EPYC).", "r²SCAN single point with band energies (16 atoms, 48 k-points, bands at 15 k-points): 13 s on 4 vCPUs (AMD EPYC).", "Together these used 15 vCPU-minutes."]}}